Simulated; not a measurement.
{"formula": "LiBa2B5O10", "space_group": "P2_1/m", "property": "electric field gradients and quadrupole couplings", "method": {"name": "r²SCAN", "program": "dft", "known_error": "In our tests on 74 crystals, 83 quadrupole couplings of various elements lay typically 10% from the measured ones, and within 25% four times in five, though small ones can be far off."}, "notes": ["The gradients are for atoms at rest. Vzz is the tensor's principal value of largest size. A coupling is the size of eQVzz/h, for the isotope's tabulated quadrupole moment Q (Stone, IAEA, INDC(NDS)-0833, 2021). A site's number counts its element's sites in the structure's order.", "The remaining notes are on the crystal's structure and ground state.", "The gap in r²SCAN is typically 20 to 30% too narrow, by our tests."], "caution": "Some of these results are doubtful; see the notes after them.", "structure": {"cell": {"a": 4.416, "b": 14.581, "c": 6.719, "beta": 104.31}, "sites": [["Li", "2e", 0.0125, 0.25, 0.0229], ["Ba", "4f", 0.3338, 0.5885, 0.6966], ["B", "2e", 0.2334, 0.25, 0.4974], ["B", "4f", 0.0484, 0.5796, 0.1779], ["B", "4f", 0.44, 0.1637, 0.8239], ["O", "2e", 0.0529, 0.25, 0.3053], ["O", "2e", 0.3775, 0.25, 0.9167], ["O", "4f", 0.1715, 0.5131, 0.3096], ["O", "4f", 0.2201, 0.6454, 0.1052], ["O", "4f", 0.2779, 0.0868, 0.8973], ["O", "4f", 0.3319, 0.1678, 0.5974]], "relaxed_in": "r²SCAN", "starting_structure": "a calculated one from the Materials Project"}, "values": {"sites": {"Li": {"Vzz_1e21_V_per_m2": -0.111, "asymmetry": 0.03, "isotope": "7Li", "quadrupole_coupling_size_MHz": 0.107, "highest_NQR_line_MHz": 0.054}, "Ba": {"Vzz_1e21_V_per_m2": -7.79, "asymmetry": 0.89, "isotope": "137Ba", "quadrupole_coupling_size_MHz": 44.5, "highest_NQR_line_MHz": 25.0}, "B1": {"Vzz_1e21_V_per_m2": 2.58, "asymmetry": 0.42, "Vzz_axis": "at 90° to its shortest bond (to O)", "isotope": "11B", "quadrupole_coupling_size_MHz": 2.53, "highest_NQR_line_MHz": 1.3}, "B2": {"Vzz_1e21_V_per_m2": 2.72, "asymmetry": 0.35, "Vzz_axis": "at 89° to its shortest bond (to O)", "isotope": "11B", "quadrupole_coupling_size_MHz": 2.67, "highest_NQR_line_MHz": 1.36}, "B3": {"Vzz_1e21_V_per_m2": -0.26, "asymmetry": 0.39, "Vzz_axis": "at 13° to its shortest bond (to O)", "isotope": "11B", "quadrupole_coupling_size_MHz": 0.257, "highest_NQR_line_MHz": 0.132}, "O1": {"Vzz_1e21_V_per_m2": -6.57, "asymmetry": 0.22, "isotope": "17O", "quadrupole_coupling_size_MHz": 4.07, "highest_NQR_line_MHz": 1.21}, "O2": {"Vzz_1e21_V_per_m2": 8.89, "asymmetry": 0.85, "isotope": "17O", "quadrupole_coupling_size_MHz": 5.5, "highest_NQR_line_MHz": 1.49}, "O3": {"Vzz_1e21_V_per_m2": -6.63, "asymmetry": 0.25, "isotope": "17O", "quadrupole_coupling_size_MHz": 4.1, "highest_NQR_line_MHz": 1.22}, "O4": {"Vzz_1e21_V_per_m2": 8.31, "asymmetry": 0.31, "isotope": "17O", "quadrupole_coupling_size_MHz": 5.14, "highest_NQR_line_MHz": 1.51}, "O5": {"Vzz_1e21_V_per_m2": 8.92, "asymmetry": 0.94, "isotope": "17O", "quadrupole_coupling_size_MHz": 5.52, "highest_NQR_line_MHz": 1.47}, "O6": {"Vzz_1e21_V_per_m2": 7.91, "asymmetry": 0.41, "isotope": "17O", "quadrupole_coupling_size_MHz": 4.89, "highest_NQR_line_MHz": 1.42}}}, "ground_state": {"method": "r²SCAN", "program": "dft", "energy_above_hull_meV_per_atom": 0, "magnetic_order": "none"}, "notes_on_the_results": {"notes": ["By Löwdin's projections, B1's p orbital along the axis of Vzz holds 0.56 electrons, and the two across it 0.63 each on average; B2's p orbital along the axis of Vzz holds 0.51 electrons, and the two across it 0.64 each on average; B3's p orbital along the axis of Vzz holds 0.59 electrons, and the two across it 0.59 each on average. These counts move charge from anions to cations, so they compare only between sites with like neighbours, and to about 0.03 electron. In our tests an imbalance of under 0.2 electron followed the gradient poorly.", "Where the asymmetry is near 1, Vzz's sign and axis say little."]}, "run_times": {"this_property": ["r²SCAN single point with electric field gradients (36 atoms, 108 k-points): 13 s on 16 vCPUs (AMD EPYC).", "r²SCAN single point (36 atoms, 108 k-points): 28 s on 16 vCPUs (AMD EPYC).", "Together these used 11 vCPU-minutes."]}}